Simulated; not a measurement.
{"formula": "LuHO", "space_group": "F-43m", "property": "Bader charges", "method": {"name": "r²SCAN, with Bader's analysis of the density", "program": "our DFT code", "known_error": "In our tests on over 100 crystals, our DFT code's and VASP's mean charges of an element differed by 0.01 e in the median, and by about 0.3 e at most, in perchlorates, where our DFT code's match a calculation with all the electrons."}, "notes": ["A Bader charge is not an oxidation state: in a salt it's usually smaller, and in an alloy it also counts how the atoms share the space.", "Our own script averages the atoms' charges, and gives any maximum of the density on a bond between two like atoms of a non-metal or metalloid to those atoms.", "The remaining notes are on the crystal's structure and ground state.", "The gap in r²SCAN is typically 20 to 30% too narrow, by our tests."], "structure": {"cell": {"a": 5.143}, "sites": [["Lu", "4a", 0, 0, 0], ["O", "4c", 0.25, 0.25, 0.25], ["H", "4d", 0.75, 0.75, 0.75]], "relaxed_in": "r²SCAN", "starting_structure": "a calculated one from the Alexandria database"}, "values": {"mean_charges_e": {"Lu": 2.13, "O": -1.43, "H": -0.69}, "mean_basin_volumes_Å3": {"Lu": 12.2, "O": 13.9, "H": 7.9}}, "ground_state": {"method": "r²SCAN", "program": "our DFT code", "energy_above_hull_meV_per_atom": 0, "magnetic_order": "none"}, "run_times": {"this_property": ["Our DFT code, r²SCAN single point with Bader charges (3 atoms, 10×10×10 k-mesh): 3 s on 4 vCPUs (AMD EPYC)."]}}